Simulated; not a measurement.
{"formula": "Ba6Sr2Pd", "space_group": "Fm-3m", "property": "electric field gradients and quadrupole couplings", "method": {"name": "r²SCAN", "program": "dft", "known_error": "In our tests on 74 crystals, none a known magnet or with a U, 83 quadrupole couplings lay typically 10% from the measured ones, but small ones can be far off, and in four salts with nearly degenerate d orbitals Fe's Mössbauer splittings were mostly 1.6 to 3 times too large."}, "notes": ["The gradients are for atoms at rest. Vzz is the tensor's principal value of largest size. A coupling is the size of eQVzz/h, for the isotope's tabulated quadrupole moment Q (Stone, IAEA, INDC(NDS)-0833, 2021).", "The gradients are those of the magnetic state, whose order, uneven filling of the orbitals or slight distortion can give a site a gradient or an asymmetry that the structure's symmetry forbids. Where it makes a site's atoms differ, the largest is given. An NQR line leaves out the hyperfine field of that order, which would split it."], "caution": "The crystal's structure or ground state is in some doubt; see the notes after the results.", "values": {"sites": {"Ba": {"Vzz_1e21_V_per_m2": -1.98, "asymmetry": 0.0, "Vzz_axis": "along ⟨100⟩ (towards a neighbouring Pd)", "isotope": "137Ba", "quadrupole_coupling_size_MHz": 11.3, "highest_NQR_line_MHz": 5.65}, "Sr": {"Vzz_1e21_V_per_m2": 0.0}, "Pd": {"Vzz_1e21_V_per_m2": 0.0}}}, "structure": {"cell": {"a": 12.843}, "sites": [["Ba", "24e", 0.2452, 0, 0], ["Sr", "8c", 0.25, 0.25, 0.25], ["Pd", "4a", 0, 0, 0]], "relaxed_in": "r²SCAN", "starting_structure": "a calculated one from the Alexandria database"}, "ground_state": {"method": "r²SCAN", "program": "dft", "energy_above_hull_meV_per_atom": 16, "magnetic_order": "ferromagnetic", "kind_of_order_is_decided_in_this_method": false}, "notes_on_the_results": {"notes": ["Among the atoms of Ba, Vzz lies along 3 different directions.", "The remaining notes are on the crystal's structure and ground state.", "The magnetic order is undecided, since no order with opposed spins was tried. DFT often gives a metal weak moments that the real one lacks, so this one's may not be real."]}, "run_times": {"this_property": ["r²SCAN single point with electric field gradients, 2 runs (9 atoms, spin-polarised): 34 s (7×7×7 k-mesh) and 49 s (9×9×9 k-mesh) on 16 vCPUs (AMD EPYC)."]}}